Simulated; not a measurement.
{"formula": "ZnSiO3", "space_group": "Pbca", "property": "Bader charges", "method": {"name": "r²SCAN, with Bader's analysis of the density", "program": "our DFT code", "known_error": "In our tests on over 100 crystals, our DFT code's and VASP's mean charges of an element differed by 0.01 e in the median, and by about 0.3 e at most, in perchlorates, where our DFT code's match a calculation with all the electrons."}, "notes": ["Sites are numbered by element in the order of the structure's list, and are given only where an element's atoms differ by 0.05 e or more.", "A Bader charge is not an oxidation state: in a salt it's usually smaller, and in an alloy it also counts how the atoms share the space.", "Our own script averages the atoms' charges, and gives any maximum of the density on a bond between two like atoms of a non-metal or metalloid to those atoms.", "The remaining notes are on the crystal's structure and ground state.", "The measured crystal that matches it was made under high pressure, and may be only metastable at normal pressure.", "The gap in r²SCAN is typically 20 to 30% too narrow, by our tests."], "values": {"mean_charges_e": {"Zn": 1.39, "Si": 3.33, "O": -1.58}, "charges_of_unlike_sites_e": {"O1": -1.69, "O2": -1.52, "O3": -1.52, "O4": -1.69, "O5": -1.51, "O6": -1.52}, "mean_basin_volumes_Å3": {"Zn": 9.8, "Si": 2.8, "O": 14.3}}, "structure": {"cell": {"a": 5.295, "b": 18.203, "c": 9.198}, "sites": [["Zn", "8c", 0.0857, 0.1262, 0.1415], ["Zn", "8c", 0.0889, 0.1237, 0.4852], ["Si", "8c", 0.0951, 0.7251, 0.6643], ["Si", "8c", 0.2186, 0.0272, 0.8339], ["O", "8c", 0.0663, 0.552, 0.715], ["O", "8c", 0.0974, 0.6852, 0.1662], ["O", "8c", 0.1234, 0.6882, 0.5057], ["O", "8c", 0.161, 0.1966, 0.757], ["O", "8c", 0.2114, 0.5675, 0.985], ["O", "8c", 0.2211, 0.5623, 0.3392]], "relaxed_in": "r²SCAN", "starting_structure": "a measured one from the Crystallography Open Database"}, "ground_state": {"method": "r²SCAN", "program": "our DFT code", "energy_above_hull_meV_per_atom": 29, "magnetic_order": "none"}, "run_times": {"this_property": ["Our DFT code, r²SCAN single point with Bader charges (80 atoms, 40 k-points): 73 s on 16 vCPUs (AMD EPYC)."]}}